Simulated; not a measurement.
{"formula": "CaCO3", "space_group": "R-3c", "property": "relaxed structure and ground state", "method": {"name": "revPBE", "program": "dft", "in_general": "The crystal is relaxed with density functional theory in a plane-wave PAW code, using revPBE, a GGA functional, with spin. DFT starts from a learned potential's guess (PET-MAD or PET-OMat) where that lies near the starting structure, and from the starting structure too where the guess goes far. A few collinear magnetic orders are tried wherever a moment survives, and the relaxation keeps the starting symmetry unless such an order lowers it. All this is at 0 K, for perfectly ordered crystals, without zero-point energy, spin–orbit coupling, a Hubbard U or long-range dispersion forces."}, "values": {"volume_Å3_per_atom": 13.13, "density_g_per_cm3": 2.53, "formation_energy_eV_per_atom": -2.151, "band_gap_eV": 5.11, "least_direct_gap_eV": 5.16, "magnetic_order": "none"}, "structure": {"cell": {"a": 5.084, "c": 17.603}, "sites": [["Ca", "6b", 0, 0, 0], ["C", "6a", 0, 0, 0.25], ["O", "18e", 0.2558, 0, 0.25]], "relaxed_in": "revPBE", "starting_structure": "a measured one from the Crystallography Open Database", "before_relaxation": {"space_group": "R-3c", "cell": {"a": 4.988, "c": 17.061}, "sites": [["Ca", "6b", 0, 0, 0], ["C", "6a", 0, 0, 0.25], ["O", "18e", 0.2567, 0, 0.25]]}}, "measured": ["Measured at 297 K: a = 4.988 Å and c = 17.061 Å (Markgraf and Reeder, American Mineralogist 70, 590, 1985; COD 9000965). The relaxed volume is 7.2% larger. In the measured cell, the relaxed fractional coordinates put every atom within 0.01 Å of its measured place."], "notes_on_the_results": {"notes": ["Relaxed CaCO₃: space group R-3c, 10 atoms in the primitive cell, 13.13 Å³ per atom, 2.53 g/cm³", "Neighbours: Ca has 6 O at 2.42 Å [CaO₆ octahedron]. C has 3 O at 1.30 Å. O has 1 C at 1.30 Å and 2 Ca at 2.42 Å.", "Formation energy: −2.151 eV per atom, from fcc Ca (space group Fm-3m), graphite (space group P6_3/mmc) and O₂ molecules.", "Magnetism: no moments survive from a start with parallel spins.", "Band gap (revPBE): 5.11 eV, indirect, from the zone-boundary point k = (0, 0.5, 1) to a point near k = (0, 0, 1.14). The least direct gap is 5.16 eV, at the zone-boundary point k = (0, 0.5, 1). Here k is in the reciprocal axes of the conventional cell."]}, "run_times": {"this_calculation": ["revPBE single point, 2 runs (10 atoms): 3 s (320 k-points) and 4 s (108 k-points, spin-polarised) on 4 vCPUs (AMD EPYC).", "revPBE relaxation (10 atoms, 108 k-points, 5 steps): 5 s on 4 vCPUs (AMD EPYC).", "revPBE single point with band energies, 2 runs (10 atoms, 108 k-points): 2 s (bands at 12 k-points) and 3 s (bands at 66 k-points) on 4 vCPUs (AMD EPYC).", "Together these used 68 vCPU-seconds."]}}